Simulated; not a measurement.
{"formula": "Cs2KNpO5", "space_group": "Immm", "property": "Bader charges", "method": {"name": "r²SCAN, with Bader's analysis of the density", "program": "our DFT code", "known_error": "In our tests on over 100 crystals, our DFT code's and VASP's mean charges of an element differed by 0.01 e in the median, and by about 0.3 e at most, in perchlorates, where our DFT code's match a calculation with all the electrons."}, "notes": ["Sites are numbered by element in the order of the structure's list, and are given only where an element's atoms differ by 0.05 e or more.", "A Bader charge is not an oxidation state: in a salt it's usually smaller, and in an alloy it also counts how the atoms share the space.", "Our own script averages the atoms' charges, and gives any maximum of the density on a bond between two like atoms of a non-metal or metalloid to those atoms.", "The values leave out spin–orbit coupling.", "The remaining notes are on the crystal's structure and ground state.", "Where empty 5f levels set the gap, that in r²SCAN can be far narrower than a hybrid functional's, and we haven't tested it against measurement.", "With spin–orbit coupling a gap in r²SCAN is usually too narrow, so it needn't be nearer the real one than the gap without."], "structure": {"cell": {"a": 4.344, "b": 6.328, "c": 13.8}, "sites": [["Cs", "4i", 0, 0, 0.2759], ["K", "2b", 0, 0.5, 0.5], ["Np", "2d", 0.5, 0, 0.5], ["O", "2c", 0.5, 0.5, 0], ["O", "8l", 0, 0.2831, 0.1003]], "relaxed_in": "r²SCAN", "starting_structure": "a calculated one from the Alexandria database"}, "values": {"mean_charges_e": {"Cs": 0.85, "K": 0.89, "Np": 2.89, "O": -1.09}, "charges_of_unlike_sites_e": {"O1": -1.16, "O2": -1.08}, "mean_basin_volumes_Å3": {"Cs": 34.3, "K": 22.1, "Np": 13.1, "O": 16.7}}, "ground_state": {"method": "r²SCAN", "program": "our DFT code", "energy_above_hull_meV_per_atom": 29, "magnetic_order": "none"}, "run_times": {"this_property": ["Our DFT code, r²SCAN single point with Bader charges (9 atoms, 192 k-points): 24 s on 4 vCPUs (Intel Xeon)."]}}